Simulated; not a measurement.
{"material": "amorphous Ta₉₁Ti₉ oxide", "family": "optical oxide films and glasses", "design": {"base": "Ta", "second": "Ti", "second_percent": 9, "third": null, "third_percent": 0, "fourth": null, "fourth_percent": 0}, "nominal_atomic_percent": {"O": 71.06, "Ta": 26.34, "Ti": 2.6}, "method": "One cell of this glass, which learned potentials quenched from the melt and DFT then relaxed. One cell's values scatter about the glass's. Springs kept the hot anions from pairing. So fast a quench leaves more disorder than a real glass has, and the composition may really crystallise or unmix. VASP then calculated the cells in r²SCAN+rVV10 at one k-point, without spin. A cell counts as relaxed if no force is over 0.15 eV/Å. A learned potential proposes how the ions follow a strain or a field, and directions in which it slides are pinned. That can leave one cell's modulus a fifth too high. The moduli are Voigt's averages, an upper bound. Neighbours are counted within 1.32 times the cation's usual distance to its three nearest anions, and their means are over the cations. The mean bond length averages each kind of bond's median. The formation energy is from the elements' crystals and molecules, whose runs had their own cutoff and k-meshes, with no correction. The electrons' responses are plain r²SCAN's. The spectrum is of independent electrons on a finer mesh, with the empty bands raised by HSE06's shift. Tauc's line is fitted where α is 30,000 to 200,000 per cm, and no gap is given where it ends well below the cells' lowest transitions. The index is at 633 nm, from ε∞ in a finite field, with that spectrum's dispersion.", "check_against_measurements": {"summary": "Against measurements on dense films and bulk glasses of oxides and oxynitrides, this method's mean error, and its root-mean-square error in a change, were: density 1% low and 5% (45 cases); Young's modulus 18% low and 21% (29 cases); index 1% high and 3% (34 cases); dielectric constant κ 3% low and 37% (76 cases); Tauc gap 13% low and 23% (31 cases, and 1 with no value). Over amorphous materials of all sorts, they were 1% high and 2% for 50 bond lengths, and 1% high and 13% for 53 coordination numbers. No formation energy or thermal conductivity was compared.", "properties": {"density": {"bar": "met", "least_change_taken_as_resolved": "12%"}, "Young's modulus": {"bar": "missed, with an error in a change of 21% (23% among films), against a bar of 11% and 64% for predicting no change", "least_change_taken_as_resolved": "26%"}, "refractive index": {"bar": "missed, with an error in a change of 4.1% among films, against a bar of 3.5% and 19% for predicting no change", "least_change_taken_as_resolved": "7%"}, "dielectric constant κ": {"bar": "missed, with an error in a change of 37% (45% among films), against a bar of 15% and 90% for predicting no change", "least_change_taken_as_resolved": "57%"}, "Tauc gap": {"bar": "missed, with an error in a change of 23%, against a bar of 9% and 39% for predicting no change", "least_change_taken_as_resolved": "26%"}, "mean bond length": {"bar": "missed, with an error in a change of 2.7% among films, against a bar of 2% and 22% for predicting no change", "least_change_taken_as_resolved": "4%"}, "mean coordination number": {"bar": "missed, with an error in a change of 13% (15% among films), against a bar of 10% and 69% for predicting no change", "least_change_taken_as_resolved": "17%"}}}, "atoms_in_the_cell": {"O": 71, "Ta": 26, "Ti": 3}, "density_g_per_cm3": 7.078, "youngs_modulus_gpa": 77.759, "mean_coordination": 5.517, "mean_bond_length_angstrom": 1.951, "formation_energy_ev_per_atom": -3.034, "bulk_modulus_gpa": 49.909, "shear_modulus_gpa": 31.346, "failures": [], "structure_from_the_learned_potential": {"cubic_cell_side_angstrom": 11.222, "positions_angstrom": {"O": [[2.605, 2.501, 9.089], [6.231, 4.327, 6.933], [8.384, 8.439, 3.971], [4.122, 0.643, 0.491], [6.632, 0.816, 10.894], [8.896, 11.077, 4.379], [10.995, 10.514, 5.825], [10.507, 1.12, 1.023], [3.844, 2.455, 6.747], [0.567, 5.783, 5.892], [1.176, 0.368, 9.387], [10.697, 3.199, 10.116], [6.432, 7.104, 8.153], [9.059, 6.663, 2.156], [0.318, 7.905, 1.614], [1.53, 10.506, 0.87], [9.984, 0.525, 9.399], [8.479, 5.782, 4.814], [2.687, 10.899, 5.324], [9.825, 2.124, 3.751], [7.824, 5.619, 10.503], [5.942, 7.773, 2.811], [9.489, 0.839, 6.933], [4.42, 5.409, 8.75], [4.95, 3.296, 10.212], [9.482, 9.628, 7.502], [0.26, 0.123, 3.18], [6.556, 1.971, 7.808], [1.563, 3.407, 5.319], [7.745, 1.076, 2.053], [2.191, 9.304, 3.344], [3.052, 7.651, 8.101], [10.853, 8.813, 4.135], [2.907, 6.982, 1.591], [7.362, 9.396, 5.962], [5.274, 0.838, 5.236], [6.063, 6.82, 5.561], [0.85, 5.342, 2.015], [5.3, 2.592, 1.987], [7.44, 2.284, 5.272], [1.728, 7.898, 10.766], [0.647, 7.155, 8.23], [9.457, 5.987, 7.856], [3.156, 10.026, 9.704], [3.672, 5.794, 6.158], [9.193, 4.012, 1.396], [0.784, 1.465, 7.193], [10.672, 5.757, 10.809], [5.038, 5.519, 1.489], [4.0, 9.157, 1.199], [7.046, 4.607, 2.99], [8.738, 8.11, 9.626], [10.548, 4.771, 3.976], [5.538, 10.823, 2.699], [1.734, 1.708, 0.198], [1.444, 9.846, 7.353], [9.897, 7.688, 6.2], [3.12, 0.791, 2.993], [1.932, 7.92, 5.673], [5.179, 3.644, 4.705], [11.155, 9.282, 9.188], [4.686, 0.941, 9.151], [5.868, 7.755, 11.022], [7.905, 3.066, 10.151], [9.363, 9.918, 1.858], [1.104, 2.695, 2.594], [3.177, 4.526, 3.256], [1.994, 4.595, 7.87], [9.729, 3.635, 6.348], [2.323, 4.99, 10.792], [4.847, 9.249, 4.771]], "Ta": [[10.065, 7.857, 8.179], [1.519, 0.869, 2.055], [4.831, 7.39, 1.383], [9.43, 0.586, 2.625], [2.048, 2.83, 7.056], [2.039, 6.408, 6.928], [5.723, 2.5, 6.191], [1.335, 4.221, 3.532], [6.479, 8.313, 4.639], [2.173, 8.858, 1.531], [11.015, 11.043, 7.885], [9.923, 8.314, 2.563], [4.26, 10.969, 4.209], [7.177, 7.163, 9.83], [1.897, 8.834, 9.013], [3.151, 0.705, 10.075], [9.238, 9.518, 5.491], [5.831, 0.892, 1.358], [9.214, 2.01, 5.55], [5.308, 5.853, 7.132], [9.193, 4.231, 10.818], [5.194, 4.19, 2.914], [1.082, 6.155, 0.372], [11.175, 1.451, 10.517], [1.349, 9.592, 5.17], [9.888, 5.52, 5.978]], "Ti": [[6.249, 2.108, 9.606], [3.429, 4.126, 9.613], [8.863, 5.08, 3.043]]}}, "structure_relaxed_by_dft": {"cubic_cell_side_angstrom": 11.197, "positions_angstrom": {"O": [[2.595, 2.476, 9.058], [6.234, 4.325, 6.979], [8.347, 8.443, 3.964], [4.122, 0.622, 0.491], [6.622, 0.779, 10.862], [8.899, 11.099, 4.403], [10.964, 10.503, 5.817], [10.506, 1.153, 1.033], [3.86, 2.469, 6.741], [0.594, 5.747, 5.799], [1.179, 0.344, 9.38], [10.685, 3.206, 10.047], [6.395, 7.114, 8.188], [9.001, 6.657, 2.137], [0.309, 7.894, 1.611], [1.507, 10.507, 0.849], [9.955, 0.503, 9.422], [8.432, 5.736, 4.789], [2.665, 10.932, 5.32], [9.804, 2.16, 3.717], [7.783, 5.598, 10.459], [5.861, 7.707, 2.877], [9.461, 0.828, 6.97], [4.375, 5.386, 8.749], [4.93, 3.254, 10.192], [9.473, 9.579, 7.501], [0.262, 0.132, 3.183], [6.575, 1.929, 7.779], [1.559, 3.354, 5.297], [7.727, 1.071, 2.049], [2.193, 9.318, 3.336], [3.079, 7.618, 8.045], [10.819, 8.796, 4.133], [2.871, 6.971, 1.603], [7.351, 9.421, 5.972], [5.269, 0.869, 5.206], [6.081, 6.829, 5.607], [0.836, 5.339, 2.01], [5.271, 2.567, 2.001], [7.446, 2.304, 5.252], [1.739, 7.894, 10.741], [0.683, 7.119, 8.193], [9.472, 5.934, 7.845], [3.172, 9.99, 9.672], [3.693, 5.766, 6.118], [9.183, 4.005, 1.359], [0.771, 1.431, 7.188], [10.632, 5.774, 10.761], [4.993, 5.479, 1.42], [3.989, 9.138, 1.171], [6.996, 4.622, 2.923], [8.768, 8.094, 9.63], [10.505, 4.765, 3.957], [5.529, 10.765, 2.7], [1.755, 1.744, 0.194], [1.444, 9.814, 7.324], [9.857, 7.64, 6.183], [3.121, 0.812, 2.975], [1.935, 7.904, 5.636], [5.211, 3.682, 4.696], [11.154, 9.239, 9.173], [4.686, 0.906, 9.104], [5.941, 7.793, 11.107], [7.889, 3.038, 10.114], [9.339, 9.913, 1.856], [1.09, 2.711, 2.604], [3.152, 4.529, 3.262], [1.985, 4.568, 7.828], [9.743, 3.598, 6.316], [2.296, 4.98, 10.772], [4.809, 9.246, 4.824]], "Ta": [[10.057, 7.8, 8.173], [1.514, 0.905, 2.039], [4.808, 7.361, 1.404], [9.431, 0.606, 2.623], [2.048, 2.797, 7.038], [2.052, 6.38, 6.872], [5.736, 2.525, 6.182], [1.284, 4.241, 3.556], [6.449, 8.326, 4.669], [2.161, 8.86, 1.51], [10.98, 11.006, 7.892], [9.88, 8.295, 2.557], [4.244, 10.963, 4.203], [7.178, 7.191, 9.85], [1.916, 8.8, 8.969], [3.159, 0.693, 10.052], [9.228, 9.492, 5.496], [5.836, 0.875, 1.366], [9.207, 1.955, 5.534], [5.299, 5.86, 7.151], [9.173, 4.234, 10.752], [5.119, 4.187, 2.891], [1.067, 6.166, 0.373], [11.166, 1.464, 10.49], [1.35, 9.593, 5.155], [9.872, 5.483, 5.928]], "Ti": [[6.249, 2.072, 9.575], [3.409, 4.1, 9.607], [8.783, 5.052, 2.999]]}}, "run_times": ["melt and quench on the learned potential PET-MAD-S 1.6 (with VASP's single points, to correct its pressure), 6 runs (97 to 100 atoms): 5,176 to 9,550 s each on 4 vCPUs (AMD EPYC).", "r²SCAN+rVV10 relaxation in VASP, 6 runs (97 to 100 atoms): 669 to 3,731 s each on 16 vCPUs (AMD EPYC, Intel Xeon).", "r²SCAN response to a field in VASP, 4 runs (97 to 100 atoms): 1,489 to 2,636 s each on 16 vCPUs (AMD EPYC, Intel Xeon).", "r²SCAN+rVV10 force constants in VASP, 4 runs (97 to 100 atoms): 532 to 1,036 s each on 16 vCPUs (AMD EPYC).", "r²SCAN+rVV10 elastic constants in VASP, 6 runs (97 to 100 atoms): 1,019 to 2,087 s each on 16 vCPUs (AMD EPYC).", "HSE06 levels in VASP, 4 runs (97 to 100 atoms): 225 to 283 s each on 16 vCPUs (AMD EPYC, Intel Xeon).", "r²SCAN optical spectrum in VASP, 4 runs (97 to 100 atoms): 375 to 964 s each on 16 vCPUs (AMD EPYC, Intel Xeon)."]}